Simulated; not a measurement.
{"formula": "K2MgMnBr6", "space_group": "P2_1/c", "property": "relaxed structure and formation energy", "method": {"name": "r²SCAN+U+rVV10 (U = 1.7 eV on Mn)", "program": "dft", "known_error": "On oxides and halides with a U in our tests, it missed measured formation enthalpies by 0.03 eV per atom and volumes by 2% on average. Its competing phases and elements may have used any of our builds. Put on one zero, their energies agreed within 0.13 meV per atom in nine of ten, but about one magnetic run in fifty ended in another state."}, "notes": ["A learned potential took the relaxation's first steps, and DFT finished it. No distortion of lower symmetry was looked for, except any that an order of spins or orbitals brings, so the crystal may be unstable against one.", "The hull is built from a list of measured and predicted phases of these elements, in the same method. Most of those were relaxed by a learned potential and then loosely by DFT, which in a few left the potential's cell as it was.", "The energies of the metals with a U, and of O₂, F₂ and Cl₂, each have a shift that is fitted to measured formation enthalpies.", "A label such as Br1 counts that element's sites, in the structure's order.", "The formation energy is relative to bcc K, hcp Mg, Mn's fitted energy and solid Br₂.", "Our list of phases has no other structure of this formula, so none was compared.", "In our tests on five chlorides and bromides, the gap in r²SCAN with a U was up to 1.5 eV too narrow.", "r²SCAN+U+rVV10 can choose the wrong magnetic order, or give one to a crystal that really has none."], "structure": {"cell": {"a": 7.238, "b": 7.509, "c": 12.698, "beta": 124.73}, "sites": [["K", "4e", 0.2736, 0.0709, 0.75], ["Mg", "2a", 0, 0, 0], ["Mn", "2d", 0.5, 0, 0.5], ["Br", "4e", 0.1666, 0.0079, 0.2491], ["Br", "4e", 0.2367, 0.7009, 0.0402], ["Br", "4e", 0.3422, 0.1993, 0.0404]], "relaxed_in": "r²SCAN+U+rVV10 (U = 1.7 eV on Mn)", "before_relaxation": {"source": "a calculated one from the Alexandria database", "space_group": "P2_1/c", "cell": {"a": 7.409, "b": 7.587, "c": 12.926, "beta": 124.97}, "sites": [["K", "4e", 0.2675, 0.0603, 0.7501], ["Mg", "2a", 0, 0, 0], ["Mn", "2d", 0.5, 0, 0.5], ["Br", "4e", 0.1764, 0.0085, 0.2508], ["Br", "4e", 0.242, 0.705, 0.0372], ["Br", "4e", 0.333, 0.2055, 0.0373]]}}, "values": {"formation_energy_eV_per_atom": -1.679, "energy_above_hull_meV_per_atom": 26, "band_gap_eV": 4.03, "gap_is_direct": true, "least_direct_gap_eV": 4.03, "density_g_per_cm3": 3.73, "volume_Å3_per_atom": 28.36, "magnetic_order": "antiferromagnetic", "kind_of_order_is_decided_in_this_method": true, "net_moment_μB_per_formula_unit": 0.0, "dimensions_of_bonding": 3, "is_polar": false, "nearest_neighbours_Å": {"Mg–Br": 2.67, "Mn–Br": 2.69, "K–Br": 3.24}, "neighbours": {"K": "8 Br at 3.24 to 3.56 Å [1 more Br at 4.09 Å]", "Mg": "6 Br (2 at 2.67, 2 at 2.68 and 2 at 2.69 Å) [MgBr₆ octahedron]", "Mn": "6 Br (2 at 2.69, 2 at 2.70 and 2 at 2.71 Å) [MnBr₆ octahedron]", "Br1": "1 Mg at 2.67 Å, 1 Mn at 2.69 Å and 2 K at 3.25 Å", "Br2": "1 Mg at 2.69 Å, 1 Mn at 2.70 Å and 3 K (1 at 3.24, 1 at 3.44 and 1 at 3.56 Å)", "Br3": "1 Mg at 2.68 Å, 1 Mn at 2.71 Å and 3 K (1 at 3.24, 1 at 3.44 and 1 at 3.56 Å)"}, "lowest_mixture_of_other_formulas": [{"formula": "KMgBr3", "space_group": "Pnma", "share_of_atoms": 0.5, "formation_energy_eV_per_atom": -1.839, "structure_is_from": "Alexandria"}, {"formula": "KMnBr3", "space_group": "Pnma", "share_of_atoms": 0.5, "formation_energy_eV_per_atom": -1.572, "structure_is_from": "the Materials Project"}], "energy_above_that_mixture_meV_per_atom": 26}, "notes_on_the_results": {"notes": ["Through its 6 Br, Mg shares corners with 6 Mn. Through its 6 Br, Mn shares corners with 6 Mg. That count leaves out K.", "Occupations of the d shells' natural orbitals, out of 1 for each spin, with U = 1.7 eV on Mn: Mn, majority 1.00 × 4, 0.99 and minority 0.09 × 2, 0.03, 0.02 × 2.", "The band gap is direct, at Γ. The valence bands are as high at the zone-boundary point k = (0, 0, 0.5), to within 0.01 eV. Here k is in the reciprocal axes of the conventional cell."]}, "run_times": {"relaxation_and_ground_state": ["The learned potential PET-OMat, first guess at the structure, which DFT may not use (20 atoms): 11 s on 4 vCPUs (AMD EPYC).", "r²SCAN+U+rVV10 single point, 10 runs (spin-polarised): from 9 s (20 atoms, 12 k-points, light settings) to 51 s (20 atoms, 72 k-points) on 16 vCPUs (Intel Xeon), summing to 3.3 min.", "r²SCAN+U+rVV10 single point (20 atoms, 12 k-points, spin-polarised, light settings): 19 s on 4 vCPUs (Intel Xeon).", "r²SCAN+U+rVV10 relaxation (20 atoms, 18 k-points, spin-polarised, 4 steps): 18 s on 16 vCPUs (Intel Xeon).", "r²SCAN+U+rVV10 single point with band energies, 2 runs (20 atoms, 72 k-points, spin-polarised): 59 s (bands at 59 k-points) and 66 s (bands at 79 k-points) on 16 vCPUs (Intel Xeon).", "Together these used 93 vCPU-minutes."]}}